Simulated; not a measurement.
{"material": "amorphous SiO₂/largely crystalline HfO₂ with an oxide layer of 75% Dy and 25% Ce", "family": "dipole layers between amorphous silica and largely crystalline hafnia", "design": {"dopant": "Ce", "codopant": "Dy", "share": 75}, "added_cations_1e14_per_cm2": {"Ce": 1.81, "Dy": 5.44}, "method": "Learned potentials made this structure. NEP89 quenched the two films, and PET-MAD relaxed them, and then, with every mass set to 25 u, melted the middle of the stack at 5000 K, held it at 3200 K for 4.5 ps, cooled it to 1400 K in 9 ps and then to 100 K, and relaxed it. r²SCAN in our DFT code at 500 eV (PAW, Γ point, dipole correction) then relaxed it for up to 12 steps, towards 0.12 eV/Å. Atoms tagged 0 stayed where the potentials put them, and those tagged 2 moved as one body. The undoped stacks' and crystalline oxides' values were calculated beforehand in our DFT code, with the same PAW files. A threshold shift is the vacuum step of a blank, which is the same stack with a layer of HfO₂, less this stack's. The learned potential is poor for open 4f shells, so it melted Y in place of Dy, and only the DFT relaxation tells the two apart. There Dy is trivalent, with its 4f electrons held in the core, so their levels are left out of the gap.", "check_against_measurements": "This method missed its check: for six elements, differences between mean shifts were 0.32 V off, where 0.25 was allowed and predicting no change gives 0.44. That supports a large change's direction, and not its size. The other quantities are unchecked. No measured shift was compared for Ce. Measured with Dy alone, in other stacks: about −0.25 V from a 1 nm cap, of which an unknown share reached the interface (Van Elshocht et al., Journal of Vacuum Science and Technology B 27, 209, 2009).", "limits": "There is no silicon channel, gate metal or fixed charge, and the layer was put at the interface by hand. The potentials have no explicit long-range electrostatics. PET-MAD's energies favour large dipoles more than r²SCAN's do, so it probably exaggerates differences between layers. The slab's free faces can set its gap. The melt's height is fixed by an assumed volume for each oxide, which the added thickness mostly repeats.", "note": "This is one small glass. Its step scatters from glass to glass by 0.6 to 1.2 V, depending on the layer, so only the mean of many is a prediction. A state's shares are as our DFT code divides it among the atoms, and another division would give other shares.", "caution": "Some of these results are doubtful; see the notes after them.", "zero_of_the_shifts": "The blank only adds HfO₂ to HfO₂, which should shift nothing, yet its vacuum step lies 0.26 ± 0.05 V from that of the stack with no layer, for an unknown cause. So the zero of these shifts is unsure by about that much, and those from the blank were mostly more negative than the measured ones.", "threshold_shift_of_all_cells_V": {"mean": -0.515, "standard_error": 0.065, "cells": 123, "mean_from_the_stack_with_no_layer": -0.246}, "r2SCAN": {"vacuum_step_hafnia_less_silica_eV": -0.702, "slab_gap_eV": 1.053, "highest_filled_state_shares": {"O": 0.95, "Si": 0.01, "Hf": 0.03, "Ce": 0.0, "Dy": 0.01}, "lowest_empty_state_shares": {"O": 0.05, "Si": 0.0, "Hf": 0.0, "Ce": 0.95, "Dy": 0.0}, "threshold_shift_V": -0.072, "largest_force_left_eV_per_angstrom": 1.402, "dopants": {"Ce": {"effective_coordination_number": 4.31, "oxygen_bond_angstrom": 2.217, "share_of_its_oxygens_on_Si": 0.7, "share_of_its_oxygens_on_Hf": 0.3}, "Dy": {"effective_coordination_number": 5.53, "oxygen_bond_angstrom": 2.281, "share_of_its_oxygens_on_Si": 0.43, "share_of_its_oxygens_on_Hf": 0.61}}, "Si_O_Si_bridges": 40, "oxygens_on_one_Si": 15, "O_O_bonds": 0}, "structure_from_the_learned_potentials": {"cell_angstrom": [10.5, 10.5, 29.0], "elements": "O O O O O O Si O O O O Si O Si O O O O O O Si Si O O O Si O O Si Si O O Si O O O Si Si O O O Si O Si O Si O O O O O Si Si Si O O Si Si O Si O Si O Si O O O Si O O O Si O O O Hf O O O Hf Hf Hf O O O Hf Hf O O O O O O O O O O O Hf O O Hf O Hf O Hf O O Hf Hf O O Hf O O Hf Hf Hf O O O O O Hf Hf Hf O O O O O O Hf O O O Hf Hf O O Hf Hf O O O O Ce O Ce Dy O Dy O O O O O Dy O Dy O Dy O O Dy", "tags": "100011010110110101000100011010111101001101001011100110001101101100100010121122221211212212122221111112212112212121122112222121111212211211122212111111111111111111111", "positions_angstrom": [[0.366, 4.372, 12.488], [0.661, 9.747, 8.09], [6.392, 0.08, 5.825], [7.056, 6.276, 7.715], [9.578, 0.598, 11.448], [6.578, 4.416, 9.535], [3.548, 4.322, 8.337], [4.697, 5.607, 13.408], [1.014, 5.761, 5.467], [1.32, 10.001, 10.648], [6.865, 5.974, 11.535], [2.032, 4.522, 5.766], [2.657, 8.217, 9.077], [6.676, 9.381, 9.867], [0.21, 8.219, 5.972], [8.753, 2.119, 9.388], [8.786, 9.761, 6.815], [3.549, 5.603, 9.38], [6.623, 9.384, 8.24], [3.448, 2.837, 8.984], [7.683, 5.137, 8.646], [4.603, 8.503, 11.984], [4.848, 4.446, 7.368], [6.923, 8.059, 5.89], [3.56, 4.6, 5.114], [0.108, 5.761, 9.386], [5.299, 2.689, 12.215], [0.083, 6.417, 7.879], [1.875, 9.649, 9.177], [8.781, 2.547, 7.839], [7.693, 8.185, 10.262], [3.825, 9.43, 13.054], [5.805, 6.656, 14.028], [5.281, 7.506, 15.353], [0.452, 0.403, 5.712], [0.936, 0.331, 13.179], [10.4, 6.648, 6.268], [6.131, 1.59, 6.393], [0.573, 4.266, 9.783], [9.737, 8.796, 14.256], [1.228, 3.154, 5.317], [1.226, 3.766, 11.297], [7.602, 1.926, 6.952], [0.953, 1.858, 6.278], [1.142, 6.647, 10.272], [5.069, 4.354, 5.761], [8.896, 5.9, 9.765], [5.262, 9.152, 10.638], [7.828, 2.425, 11.893], [2.431, 1.623, 6.888], [10.278, 2.245, 7.332], [0.714, 0.672, 11.626], [8.338, 1.385, 10.761], [3.51, 1.493, 8.08], [5.62, 2.829, 5.441], [5.017, 1.381, 7.546], [8.094, 6.86, 11.084], [6.629, 2.168, 13.009], [8.871, 6.285, 5.782], [2.738, 6.922, 10.042], [1.234, 2.13, 11.145], [7.275, 6.494, 6.123], [9.235, 7.222, 12.118], [10.172, 7.423, 13.453], [2.263, 4.556, 7.378], [8.531, 4.134, 7.708], [7.205, 0.311, 10.367], [10.399, 9.663, 6.645], [6.222, 5.468, 5.368], [3.064, 0.186, 8.889], [5.84, 7.971, 12.942], [7.186, 9.444, 6.704], [7.5, 1.52, 20.113], [4.008, 10.149, 23.873], [9.357, 6.627, 18.101], [9.46, 7.815, 19.669], [9.245, 2.502, 21.872], [7.505, 7.709, 23.828], [7.51, 10.152, 23.876], [5.756, 3.75, 23.456], [5.526, 2.699, 19.785], [7.507, 1.092, 22.351], [0.554, 0.496, 15.971], [6.537, 4.308, 19.455], [4.006, 2.456, 23.823], [4.177, 0.02, 18.131], [4.011, 6.336, 22.35], [9.258, 10.472, 22.062], [0.497, 6.433, 20.218], [4.005, 4.9, 23.881], [9.045, 4.302, 18.931], [2.251, 2.496, 21.871], [0.511, 4.896, 23.886], [9.253, 7.75, 21.87], [5.76, 10.473, 22.059], [9.186, 1.571, 18.044], [0.676, 3.752, 19.998], [7.257, 6.108, 14.287], [2.265, 2.477, 19.62], [7.506, 6.96, 20.087], [3.834, 3.646, 19.484], [5.76, 9.001, 23.448], [5.753, 2.5, 21.868], [3.863, 6.745, 16.785], [7.506, 4.901, 23.885], [9.383, 2.588, 19.809], [2.148, 6.219, 18.099], [0.501, 2.454, 23.826], [9.255, 3.751, 23.46], [5.625, 7.809, 19.651], [5.759, 5.22, 22.066], [4.057, 1.136, 20.203], [7.508, 6.34, 22.356], [4.058, 6.692, 20.298], [5.98, 9.687, 18.952], [2.261, 8.998, 23.449], [0.511, 6.334, 22.353], [7.503, 0.382, 18.145], [4.225, 4.939, 16.324], [2.267, 7.745, 21.864], [7.5, 2.458, 23.829], [4.015, 7.707, 23.821], [9.259, 5.224, 22.074], [0.831, 2.727, 15.946], [4.007, 1.087, 22.348], [0.435, 4.965, 18.322], [0.798, 8.803, 19.348], [8.808, 9.487, 18.768], [0.431, 1.216, 20.173], [0.516, 7.704, 23.82], [5.668, 1.702, 17.911], [2.259, 5.218, 22.063], [9.258, 9.003, 23.454], [2.394, 0.831, 18.279], [7.289, 4.479, 16.633], [0.509, 10.145, 23.879], [7.519, 5.524, 18.287], [2.253, 7.452, 19.669], [2.095, 3.509, 14.79], [2.256, 10.47, 22.06], [0.506, 1.086, 22.353], [2.257, 3.75, 23.456], [4.206, 10.304, 16.159], [5.76, 7.749, 21.864], [3.66, 7.267, 11.346], [10.28, 4.385, 16.462], [5.109, 4.628, 11.405], [9.602, 2.407, 14.749], [9.284, 0.39, 14.525], [5.756, 9.657, 14.833], [1.56, 3.211, 17.783], [0.338, 0.06, 18.197], [2.569, 7.319, 15.415], [2.733, 4.379, 11.612], [6.791, 3.123, 14.315], [7.476, 10.431, 16.184], [5.811, 6.766, 18.001], [1.96, 5.416, 13.753], [10.214, 6.117, 14.375], [8.677, 4.572, 14.831], [3.677, 8.528, 18.507], [5.562, 3.376, 16.154], [6.775, 0.623, 13.498], [1.228, 7.658, 13.037], [2.037, 9.207, 14.346]]}, "structure_after_r2SCAN": {"cell_angstrom": [10.5, 10.5, 29.0], "elements": "O O O O O O Si O O O O Si O Si O O O O O O Si Si O O O Si O O Si Si O O Si O O O Si Si O O O Si O Si O Si O O O O O Si Si Si O O Si Si O Si O Si O Si O O O Si O O O Si O O O Hf O O O Hf Hf Hf O O O Hf Hf O O O O O O O O O O O Hf O O Hf O Hf O Hf O O Hf Hf O O Hf O O Hf Hf Hf O O O O O Hf Hf Hf O O O O O O Hf O O O Hf Hf O O Hf Hf O O O O Ce O Ce Dy O Dy O O O O O Dy O Dy O Dy O O Dy", "tags": "100011010110110101000100011010111101001101001011100110001101101100100010121122221211212212122221111112212112212121122112222121111212211211122212111111111111111111111", "positions_angstrom": [[0.185, 4.228, 12.478], [0.661, 9.747, 8.09], [6.392, 0.08, 5.825], [7.056, 6.276, 7.715], [9.573, 0.551, 11.419], [6.599, 4.291, 9.47], [3.548, 4.322, 8.337], [4.764, 5.516, 13.162], [1.014, 5.761, 5.467], [1.315, 9.938, 10.609], [6.75, 6.101, 11.204], [2.032, 4.522, 5.766], [2.656, 8.185, 9.023], [6.726, 9.405, 9.848], [0.21, 8.219, 5.972], [8.809, 2.131, 9.388], [8.786, 9.761, 6.815], [3.558, 5.593, 9.369], [6.623, 9.384, 8.24], [3.448, 2.837, 8.984], [7.683, 5.137, 8.646], [4.644, 8.46, 11.879], [4.848, 4.446, 7.368], [6.923, 8.059, 5.89], [3.56, 4.6, 5.114], [0.095, 5.746, 9.369], [5.305, 2.596, 12.089], [0.083, 6.417, 7.879], [1.89, 9.624, 9.147], [8.781, 2.547, 7.839], [7.84, 8.304, 10.258], [3.901, 9.382, 12.956], [5.953, 6.482, 13.759], [5.511, 7.238, 15.154], [0.452, 0.403, 5.712], [0.942, 0.228, 13.111], [10.4, 6.648, 6.268], [6.131, 1.59, 6.393], [0.491, 4.239, 9.778], [9.477, 8.635, 14.104], [1.228, 3.154, 5.317], [1.121, 3.708, 11.293], [7.602, 1.926, 6.952], [0.953, 1.858, 6.278], [1.148, 6.613, 10.247], [5.069, 4.354, 5.761], [8.884, 5.908, 9.701], [5.301, 9.115, 10.549], [7.838, 2.412, 11.876], [2.431, 1.623, 6.888], [10.278, 2.245, 7.332], [0.72, 0.608, 11.579], [8.358, 1.388, 10.736], [3.51, 1.493, 8.08], [5.62, 2.829, 5.441], [5.017, 1.381, 7.546], [8.096, 6.889, 10.983], [6.592, 2.001, 12.905], [8.871, 6.285, 5.782], [2.734, 6.907, 10.015], [1.207, 2.077, 11.097], [7.275, 6.494, 6.123], [9.277, 7.047, 12.008], [10.191, 7.368, 13.34], [2.263, 4.556, 7.378], [8.531, 4.134, 7.708], [7.198, 0.365, 10.305], [10.399, 9.663, 6.645], [6.222, 5.468, 5.368], [3.064, 0.186, 8.889], [5.903, 7.904, 12.801], [7.186, 9.444, 6.704], [7.539, 1.159, 19.779], [4.073, 9.73, 23.522], [9.493, 6.306, 17.761], [9.55, 7.455, 19.351], [9.309, 2.083, 21.52], [7.569, 7.29, 23.476], [7.575, 9.732, 23.524], [5.82, 3.331, 23.104], [5.547, 2.294, 19.416], [7.572, 0.672, 21.999], [0.662, 0.187, 15.698], [6.446, 3.722, 18.446], [4.07, 2.037, 23.471], [4.192, -0.378, 17.848], [4.075, 5.917, 21.998], [9.322, 10.053, 21.71], [0.566, 6.031, 19.876], [4.069, 4.48, 23.53], [9.078, 3.981, 18.664], [2.315, 2.077, 21.519], [0.575, 4.477, 23.534], [9.317, 7.331, 21.518], [5.824, 10.054, 21.707], [9.216, 1.203, 17.718], [0.717, 3.36, 19.652], [7.375, 5.82, 13.766], [2.298, 2.089, 19.303], [7.579, 6.523, 19.76], [3.855, 3.292, 19.398], [5.825, 8.582, 23.096], [5.818, 2.08, 21.516], [3.994, 6.448, 16.486], [7.57, 4.482, 23.534], [9.436, 2.224, 19.462], [2.215, 5.852, 17.746], [0.565, 2.035, 23.474], [9.319, 3.332, 23.108], [5.693, 7.411, 19.342], [5.824, 4.801, 21.714], [4.137, 0.711, 19.849], [7.572, 5.92, 22.004], [4.123, 6.266, 19.95], [6.031, 9.272, 18.628], [2.326, 8.579, 23.097], [0.576, 5.914, 22.002], [7.529, 0.007, 17.863], [4.289, 4.661, 15.961], [2.331, 7.326, 21.512], [7.565, 2.038, 23.477], [4.079, 7.288, 23.47], [9.323, 4.804, 21.722], [0.955, 2.425, 15.604], [4.072, 0.668, 21.996], [0.513, 4.618, 17.984], [0.866, 8.407, 18.985], [8.852, 9.103, 18.457], [0.475, 0.832, 19.831], [0.58, 7.285, 23.468], [5.631, 1.198, 17.586], [2.324, 4.799, 21.712], [9.323, 8.583, 23.102], [2.424, 0.44, 17.998], [7.598, 4.514, 16.116], [0.573, 9.726, 23.527], [7.661, 5.236, 17.889], [2.318, 7.046, 19.337], [2.133, 3.343, 14.469], [2.32, 10.051, 21.708], [0.571, 0.667, 22.001], [2.321, 3.33, 23.104], [4.047, 9.798, 15.874], [5.825, 7.329, 21.512], [3.664, 7.259, 11.297], [10.425, 4.104, 16.119], [5.128, 4.526, 11.269], [9.685, 2.185, 14.484], [9.201, 0.214, 14.308], [5.766, 9.453, 14.584], [1.666, 2.856, 17.465], [0.373, -0.309, 17.854], [2.73, 7.108, 15.135], [2.591, 4.388, 11.582], [6.758, 2.813, 14.28], [7.452, 10.194, 15.911], [5.903, 6.407, 17.69], [2.03, 5.354, 13.683], [10.327, 6.066, 14.266], [8.925, 4.363, 14.334], [3.752, 8.119, 18.224], [5.852, 3.249, 16.229], [6.772, 0.415, 13.228], [1.216, 7.732, 12.969], [2.17, 9.207, 14.327]]}, "notes_on_the_results": {"known_limit": "Where our DFT code holds a lanthanide's 4f shell in the core, it uses pslibrary's PAW files with an added f projector. That projector was set by agreement with VASP, so a repeat in VASP isn't wholly independent. "}, "run_times": ["melt and quench of 2 cells with the learned potential PET-MAD, 64 runs (165 atoms): 2,135 to 6,013 s each on 4 vCPUs (AMD EPYC, Intel Xeon).", "r²SCAN relaxation in our DFT code, 128 runs (165 atoms): 300 to 4,334 s each on 16 vCPUs (AMD EPYC, Intel Xeon).", "HSE06 single point in our DFT code, 4 runs (165 atoms): 596 to 1,143 s each on 16 vCPUs (AMD EPYC, Intel Xeon)."]}